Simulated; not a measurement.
{"formula": "(NH4)4(H6TeO6)2(P4O12)·2H2O", "space_group": "P-1", "property": "electric field gradients and quadrupole couplings", "method": {"name": "r²SCAN+rVV10", "program": "dft", "known_error": "In our tests on 74 crystals, 83 quadrupole couplings of various elements lay typically 10% from the measured ones, and within 25% four times in five, though small ones can be far off."}, "notes": ["The gradients are for atoms at rest. Vzz is the tensor's principal value of largest size. A coupling is the size of eQVzz/h, for the isotope's tabulated quadrupole moment Q (Stone, IAEA, INDC(NDS)-0833, 2021). A site's number counts its element's sites in the structure's order.", "Spin–orbit coupling is left out, which can move the gradients at and beside Te. In our tests it moved some heavy elements' by next to nothing, and Bi's in Bi₂Se₃ by over half.", "Our tests had no ²H, and no ¹⁴N in a molecule. Where water or a CH₃, NH₃ or NH₄ group turns, a measured coupling is an average, and can be far smaller.", "The remaining notes are on the crystal's structure and ground state.", "In a crystal of molecules, the gap in r²SCAN+rVV10 was typically 35 to 45% narrower than by G₀W₀ in our tests."], "caution": "Some of these results are doubtful; see the notes after them.", "values": {"sites": {"N1": {"Vzz_1e21_V_per_m2": 0.3, "asymmetry": 0.7, "Vzz_axis": "towards a neighbouring H", "isotope": "14N", "quadrupole_coupling_size_MHz": 0.146, "highest_NQR_line_MHz": 0.135}, "N2": {"Vzz_1e21_V_per_m2": -0.45, "asymmetry": 0.12, "Vzz_axis": "towards a neighbouring H", "isotope": "14N", "quadrupole_coupling_size_MHz": 0.222, "highest_NQR_line_MHz": 0.174}, "H1": {"Vzz_1e21_V_per_m2": 3.33, "asymmetry": 0.11, "isotope": "2H", "quadrupole_coupling_size_MHz": 0.23, "highest_NQR_line_MHz": 0.179}, "H2": {"Vzz_1e21_V_per_m2": 2.76, "asymmetry": 0.01, "isotope": "2H", "quadrupole_coupling_size_MHz": 0.191, "highest_NQR_line_MHz": 0.144}, "H3": {"Vzz_1e21_V_per_m2": 3.19, "asymmetry": 0.12, "isotope": "2H", "quadrupole_coupling_size_MHz": 0.22, "highest_NQR_line_MHz": 0.172}, "H4": {"Vzz_1e21_V_per_m2": 2.93, "asymmetry": 0.03, "isotope": "2H", "quadrupole_coupling_size_MHz": 0.203, "highest_NQR_line_MHz": 0.153}, "H5": {"Vzz_1e21_V_per_m2": 2.64, "asymmetry": 0.02, "isotope": "2H", "quadrupole_coupling_size_MHz": 0.183, "highest_NQR_line_MHz": 0.138}, "H6": {"Vzz_1e21_V_per_m2": 2.61, "asymmetry": 0.14, "isotope": "2H", "quadrupole_coupling_size_MHz": 0.18, "highest_NQR_line_MHz": 0.141}, "H7": {"Vzz_1e21_V_per_m2": 2.89, "asymmetry": 0.02, "isotope": "2H", "quadrupole_coupling_size_MHz": 0.199, "highest_NQR_line_MHz": 0.151}, "H8": {"Vzz_1e21_V_per_m2": 2.51, "asymmetry": 0.02, "isotope": "2H", "quadrupole_coupling_size_MHz": 0.174, "highest_NQR_line_MHz": 0.131}, "H9": {"Vzz_1e21_V_per_m2": 3.2, "asymmetry": 0.11, "isotope": "2H", "quadrupole_coupling_size_MHz": 0.221, "highest_NQR_line_MHz": 0.172}, "H10": {"Vzz_1e21_V_per_m2": 2.81, "asymmetry": 0.01, "isotope": "2H", "quadrupole_coupling_size_MHz": 0.194, "highest_NQR_line_MHz": 0.146}, "H11": {"Vzz_1e21_V_per_m2": 2.67, "asymmetry": 0.01, "isotope": "2H", "quadrupole_coupling_size_MHz": 0.185, "highest_NQR_line_MHz": 0.139}, "H12": {"Vzz_1e21_V_per_m2": 3.26, "asymmetry": 0.11, "isotope": "2H", "quadrupole_coupling_size_MHz": 0.225, "highest_NQR_line_MHz": 0.175}, "H13": {"Vzz_1e21_V_per_m2": 2.79, "asymmetry": 0.02, "isotope": "2H", "quadrupole_coupling_size_MHz": 0.192, "highest_NQR_line_MHz": 0.145}, "H14": {"Vzz_1e21_V_per_m2": 3.2, "asymmetry": 0.12, "isotope": "2H", "quadrupole_coupling_size_MHz": 0.221, "highest_NQR_line_MHz": 0.173}, "H15": {"Vzz_1e21_V_per_m2": 3.19, "asymmetry": 0.12, "isotope": "2H", "quadrupole_coupling_size_MHz": 0.22, "highest_NQR_line_MHz": 0.172}, "H16": {"Vzz_1e21_V_per_m2": 2.77, "asymmetry": 0.12, "isotope": "2H", "quadrupole_coupling_size_MHz": 0.192, "highest_NQR_line_MHz": 0.15}, "P1": {"Vzz_1e21_V_per_m2": -7.62, "asymmetry": 0.72}, "P2": {"Vzz_1e21_V_per_m2": -7.6, "asymmetry": 0.51}, "Te": {"Vzz_1e21_V_per_m2": -3.27, "asymmetry": 0.51}, "O1": {"Vzz_1e21_V_per_m2": 7.9, "asymmetry": 0.24, "isotope": "17O", "quadrupole_coupling_size_MHz": 4.89, "highest_NQR_line_MHz": 1.45}, "O2": {"Vzz_1e21_V_per_m2": -12.4, "asymmetry": 0.96, "isotope": "17O", "quadrupole_coupling_size_MHz": 7.67, "highest_NQR_line_MHz": 2.04}, "O3": {"Vzz_1e21_V_per_m2": -11.6, "asymmetry": 0.86, "isotope": "17O", "quadrupole_coupling_size_MHz": 7.18, "highest_NQR_line_MHz": 1.94}, "O4": {"Vzz_1e21_V_per_m2": -12.0, "asymmetry": 0.97, "isotope": "17O", "quadrupole_coupling_size_MHz": 7.43, "highest_NQR_line_MHz": 1.98}, "O5": {"Vzz_1e21_V_per_m2": 8.06, "asymmetry": 0.12, "isotope": "17O", "quadrupole_coupling_size_MHz": 4.99, "highest_NQR_line_MHz": 1.49}, "O6": {"Vzz_1e21_V_per_m2": -12.6, "asymmetry": 0.87, "isotope": "17O", "quadrupole_coupling_size_MHz": 7.82, "highest_NQR_line_MHz": 2.11}, "O7": {"Vzz_1e21_V_per_m2": 12.7, "asymmetry": 0.52, "isotope": "17O", "quadrupole_coupling_size_MHz": 7.89, "highest_NQR_line_MHz": 2.26}, "O8": {"Vzz_1e21_V_per_m2": -12.7, "asymmetry": 0.83, "isotope": "17O", "quadrupole_coupling_size_MHz": 7.88, "highest_NQR_line_MHz": 2.14}, "O9": {"Vzz_1e21_V_per_m2": 7.98, "asymmetry": 0.26, "isotope": "17O", "quadrupole_coupling_size_MHz": 4.94, "highest_NQR_line_MHz": 1.46}, "O10": {"Vzz_1e21_V_per_m2": 13.6, "asymmetry": 0.25, "isotope": "17O", "quadrupole_coupling_size_MHz": 8.44, "highest_NQR_line_MHz": 2.5}, "O11": {"Vzz_1e21_V_per_m2": 8.0, "asymmetry": 0.11, "isotope": "17O", "quadrupole_coupling_size_MHz": 4.95, "highest_NQR_line_MHz": 1.48}, "O12": {"Vzz_1e21_V_per_m2": -13.4, "asymmetry": 0.76, "isotope": "17O", "quadrupole_coupling_size_MHz": 8.29, "highest_NQR_line_MHz": 2.28}, "O13": {"Vzz_1e21_V_per_m2": -11.5, "asymmetry": 0.93, "isotope": "17O", "quadrupole_coupling_size_MHz": 7.12, "highest_NQR_line_MHz": 1.9}}}, "structure": {"cell": {"a": 7.35, "b": 8.398, "c": 11.702, "alpha": 103.34, "beta": 90.9, "gamma": 113.62}, "sites": [["N", "2i", 0.1466, 0.3359, 0.4183], ["N", "2i", 0.2211, 0.3807, 0.0433], ["H", "2i", 0.0283, 0.0705, 0.7906], ["H", "2i", 0.0265, 0.3332, 0.3697], ["H", "2i", 0.0734, 0.4182, 0.7471], ["H", "2i", 0.083, 0.3453, 0.0729], ["H", "2i", 0.0939, 0.3078, 0.4962], ["H", "2i", 0.1678, 0.9345, 0.8693], ["H", "2i", 0.1903, 0.239, 0.3735], ["H", "2i", 0.204, 0.2871, 0.9639], ["H", "2i", 0.2562, 0.1696, 0.7879], ["H", "2i", 0.2758, 0.5078, 0.03], ["H", "2i", 0.2644, 0.4618, 0.4377], ["H", "2i", 0.3277, 0.7124, 0.6183], ["H", "2i", 0.3174, 0.3719, 0.104], ["H", "2i", 0.3639, 0.0333, 0.2018], ["H", "2i", 0.4357, 0.8392, 0.048], ["H", "2i", 0.4642, 0.5041, 0.7402], ["P", "2i", 0.2148, 0.9086, 0.3889], ["P", "2i", 0.4496, 0.2007, 0.5888], ["Te", "2i", 0.3322, 0.7237, 0.8342], ["O", "2i", 0.0577, 0.7278, 0.3855], ["O", "2i", 0.1337, 0.4886, 0.8289], ["O", "2i", 0.1578, 0.1071, 0.8367], ["O", "2i", 0.1519, 0.8243, 0.8954], ["O", "2i", 0.1908, 0.0078, 0.3028], ["O", "2i", 0.23, 0.7048, 0.676], ["O", "2i", 0.2461, 0.0331, 0.5216], ["O", "2i", 0.4163, 0.7246, 0.9916], ["O", "2i", 0.3961, 0.2908, 0.6998], ["O", "2i", 0.4296, 0.9058, 0.3747], ["O", "2i", 0.4479, 0.6905, 0.4937], ["O", "2i", 0.4655, 0.0358, 0.1472], ["O", "2i", 0.472, 0.3624, 0.2265]], "relaxed_in": "r²SCAN+rVV10", "starting_structure": "a calculated one from the Materials Project"}, "ground_state": {"method": "r²SCAN+rVV10", "program": "dft", "energy_above_hull_meV_per_atom": 40, "magnetic_order": "none"}, "notes_on_the_results": {"notes": ["By Löwdin's projections, N1's p orbital along the axis of Vzz holds 1.41 electrons, and the two across it 1.42 each on average; N2's p orbital along the axis of Vzz holds 1.43 electrons, and the two across it 1.41 each on average. These counts move charge from anions to cations, so they compare only between sites with like neighbours, and to about 0.03 electron. In our tests an imbalance of under 0.2 electron followed the gradient poorly.", "Where the asymmetry is near 1, Vzz's sign and axis say little."]}, "run_times": {"this_property": ["r²SCAN+rVV10 single point with electric field gradients (68 atoms, 75 k-points): 90 s on 16 vCPUs (Intel Xeon).", "r²SCAN+rVV10 single point (68 atoms, 75 k-points): 78 s on 16 vCPUs (Intel Xeon).", "Together these used 45 vCPU-minutes."]}}